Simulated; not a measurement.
{"formula": "CaMg3Rh4", "space_group": "P4/mmm", "property": "electric field gradients and quadrupole couplings", "method": {"name": "r²SCAN", "program": "dft", "known_error": "In our tests on 74 crystals, 83 quadrupole couplings of various elements lay typically 10% from the measured ones, and within 25% four times in five, though small ones can be far off."}, "notes": ["The gradients are for atoms at rest. Vzz is the tensor's principal value of largest size. A coupling is the size of eQVzz/h, for the isotope's tabulated quadrupole moment Q (Stone, IAEA, INDC(NDS)-0833, 2021). A site's number counts its element's sites in the structure's order."], "caution": "Some of these results are doubtful; see the notes after them.", "structure": {"cell": {"a": 4.473, "c": 6.358}, "sites": [["Ca", "1a", 0, 0, 0], ["Mg", "1b", 0, 0, 0.5], ["Mg", "1c", 0.5, 0.5, 0], ["Mg", "1d", 0.5, 0.5, 0.5], ["Rh", "4i", 0, 0.5, 0.2653]], "relaxed_in": "r²SCAN", "starting_structure": "a calculated one from the Alexandria database"}, "values": {"sites": {"Ca": {"Vzz_1e21_V_per_m2": -0.01}, "Mg1": {"Vzz_1e21_V_per_m2": 0.26, "asymmetry": 0.0, "Vzz_axis": "along c", "isotope": "25Mg", "quadrupole_coupling_size_MHz": 1.27, "highest_NQR_line_MHz": 0.382}, "Mg2": {"Vzz_1e21_V_per_m2": -0.25, "asymmetry": 0.0, "Vzz_axis": "along c", "isotope": "25Mg", "quadrupole_coupling_size_MHz": 1.21, "highest_NQR_line_MHz": 0.363}, "Mg3": {"Vzz_1e21_V_per_m2": -0.03}, "Rh": {"Vzz_1e21_V_per_m2": -1.77, "asymmetry": 0.5}}}, "ground_state": {"method": "r²SCAN", "program": "dft", "energy_above_hull_meV_per_atom": 82, "magnetic_order": "none"}, "notes_on_the_results": {"notes": ["At Mg3, a coarser mesh of k-points changes the gradient by 31%.", "At Ca and Rh, a coarser mesh of k-points may change the gradient by up to a quarter, or by 0.04 × 10²¹ V/m² where it is small.", "At Ca the asymmetry comes out as 0.00, and 43Ca's coupling and highest NQR line as 0.012 and 0.002 MHz. Only Vzz is given as a value, and it shows only that the gradient is near zero, since in a metal so small a one may be mostly the k-mesh's noise.", "At Mg3 the asymmetry comes out as 0.00, with Vzz along c, and 25Mg's coupling and highest NQR line as 0.166 and 0.05 MHz. Only Vzz is given as a value, and it shows only that the gradient is near zero, since in a metal so small a one may be mostly the k-mesh's noise."]}, "run_times": {"this_property": ["r²SCAN single point with electric field gradients (8 atoms, 2,916 k-points): 8 s on 16 vCPUs (AMD EPYC).", "r²SCAN single point with electric field gradients (8 atoms, 1,372 k-points): 34 s on 4 vCPUs (Intel Xeon).", "Together these used 4.4 vCPU-minutes."]}}